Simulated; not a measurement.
{"material": "amorphous Si₅₃B₃₃Zr₁₄ oxynitride with 37% N", "family": "silicate glasses and oxynitrides", "design": {"base": "Si", "second": "B", "second_percent": 33, "third": "Zr", "third_percent": 14, "fourth": null, "fourth_percent": 0, "nitrogen": 37}, "nominal_atomic_percent": {"B": 12.95, "N": 22.48, "O": 38.28, "Si": 20.8, "Zr": 5.49}, "method": "The learned potential PET-MAD-S 1.6 cooled 6 melts of about 102 atoms (starting temperature 3700 to 4200 K) at 100 to 120 K/ps, with its pressure corrected to DFT's, to 45% of their starting temperature, and then to 300 K in a few ps. r²SCAN+rVV10 then relaxed each glass's atoms and volume at 0 K. Springs kept the hot anions from pairing. So fast a quench leaves more disorder than a real glass has, and the composition may really crystallise or unmix. VASP then calculated the cells in r²SCAN+rVV10 at one k-point, without spin. A cell counts as relaxed if no force is over 0.15 eV/Å. A learned potential proposes how the ions follow a strain or a field, and directions in which it slides are pinned. That can leave one cell's modulus a fifth too high. The moduli are Voigt's averages, an upper bound. Neighbours are counted within 1.32 times the cation's usual distance to its three nearest anions, and their means are over the cations. The mean bond length averages each kind of bond's median. The formation energy is from the elements' crystals and molecules, whose runs had their own cutoff and k-meshes, with no correction. The electrons' responses are plain r²SCAN's. The spectrum is of independent electrons on a finer mesh, with the empty bands raised by HSE06's shift. Tauc's line is fitted where α is 30,000 to 100,000 per cm, and no gap is given where it ends well below the cells' lowest transitions. The index is at 633 nm, from ε∞ in a finite field, with that spectrum's dispersion.", "check_against_measurements": {"summary": "Against measurements on dense films and bulk glasses of oxides and oxynitrides, this method's mean error, and its root-mean-square error in a change, were: density 1% low and 5% (45 cases); Young's modulus 18% low and 21% (29 cases); index 1% high and 3% (34 cases); dielectric constant κ 3% low and 37% (76 cases); Tauc gap 13% low and 23% (31 cases, and 1 with no value). Over amorphous materials of all sorts, they were 1% high and 2% for 50 bond lengths, and 1% high and 13% for 53 coordination numbers. No formation energy or thermal conductivity was compared.", "properties": {"density": {"bar": "met", "least_change_taken_as_resolved": "12%"}, "Young's modulus": {"bar": "missed, with an error in a change of 21% (23% among films), against a bar of 11% and 64% for predicting no change", "least_change_taken_as_resolved": "26%"}, "refractive index": {"bar": "missed, with an error in a change of 4.1% among films, against a bar of 3.5% and 19% for predicting no change", "least_change_taken_as_resolved": "7%"}, "dielectric constant κ": {"bar": "missed, with an error in a change of 37% (45% among films), against a bar of 15% and 90% for predicting no change", "least_change_taken_as_resolved": "57%"}, "Tauc gap": {"bar": "missed, with an error in a change of 23%, against a bar of 9% and 39% for predicting no change", "least_change_taken_as_resolved": "26%"}, "mean bond length": {"bar": "missed, with an error in a change of 2.7% among films, against a bar of 2% and 22% for predicting no change", "least_change_taken_as_resolved": "4%"}, "mean coordination number": {"bar": "missed, with an error in a change of 13% (15% among films), against a bar of 10% and 69% for predicting no change", "least_change_taken_as_resolved": "17%"}}}, "caution": "Some of these results are doubtful; see the notes after them.", "density_g_per_cm3": {"mean": 2.815, "standard_error": 0.043, "cells": 6}, "youngs_modulus_gpa": {"mean": 93.977, "standard_error": 3.527, "cells": 6}, "refractive_index": {"mean": 1.775, "standard_error": 0.009, "cells": 4}, "static_dielectric_constant": {"mean": 6.731, "standard_error": 0.224, "cells": 4}, "tauc_gap_ev": {"mean": 4.175, "standard_error": 0.576, "cells": 4}, "mean_coordination": {"mean": 3.87, "standard_error": 0.015, "cells": 6}, "mean_bond_length_angstrom": {"mean": 1.703, "standard_error": 0.004, "cells": 6}, "formation_energy_ev_per_atom": {"mean": -2.153, "standard_error": 0.011, "cells": 6}, "reuss_lower_bound_on_youngs_modulus_gpa": 84.877, "neighbours": {"B": {"N": {"number": 1.456, "median_distance_angstrom": 1.449}, "O": {"number": 1.43, "median_distance_angstrom": 1.382}}, "N": {"B": {"number": 0.839, "median_distance_angstrom": 1.449}, "Si": {"number": 1.679, "median_distance_angstrom": 1.727}, "Zr": {"number": 0.467, "median_distance_angstrom": 2.167}}, "O": {"B": {"number": 0.485, "median_distance_angstrom": 1.382}, "Si": {"number": 1.202, "median_distance_angstrom": 1.632}, "Zr": {"number": 0.528, "median_distance_angstrom": 2.109}}, "Si": {"N": {"number": 1.811, "median_distance_angstrom": 1.727}, "O": {"number": 2.205, "median_distance_angstrom": 1.632}}, "Zr": {"N": {"number": 1.939, "median_distance_angstrom": 2.167}, "O": {"number": 3.727, "median_distance_angstrom": 2.109}}}, "spectrum": {"note": "Near and below the gap it includes the defect states that so fast a quench leaves.", "photon_energy_ev": [3.2, 3.7, 4.2, 4.7, 5.2, 5.7, 6.2, 6.7, 7.2], "epsilon_2": [0.0, 0.003, 0.018, 0.14, 0.433, 0.611, 0.871, 1.262, 1.679]}, "notes_on_the_results": {"known_limit": "Over the 6 cells of amorphous Si₅₃B₃₃Zr₁₄ oxynitride with 37% N, 11 of the 79 B atoms have only two neighbours. The learned potential's fast quench often leaves such atoms, so boron's coordination here, and the properties that depend on it, needn't be a real glass's.", "remarks": ["HSE06's highest filled and lowest empty levels at Γ, which may be a defect's, lie 3.95, 3.68, 4.59, 3.60 eV apart in the cells. It puts the six levels on each side of the gap 1.01 eV further apart, on average, than r²SCAN does.", "Tauc's line is fitted to the cells' mean r²SCAN spectrum of independent electrons, raised by that much, where α is 30,000 to 100,000 cm⁻¹. α first reaches 10,000 cm⁻¹ at 4.55 eV and 100,000 cm⁻¹ at 5.40 eV.", "The cells' own indices are 1.785, 1.755, 1.794, 1.766, and those cells' mean density is 2.848 g/cm³."]}, "run_times": ["melt and quench on the learned potential PET-MAD-S 1.6 (with VASP's single points, to correct its pressure), 6 runs (99 to 102 atoms): 6,451 to 6,958 s each on 4 vCPUs (AMD EPYC).", "r²SCAN+rVV10 relaxation in VASP, 6 runs (99 to 102 atoms): 346 to 1,730 s each on 16 vCPUs (AMD EPYC, Intel Xeon).", "r²SCAN response to a field in VASP, 4 runs (99 to 102 atoms): 1,110 to 3,690 s each on 16 vCPUs (AMD EPYC, Intel Xeon).", "r²SCAN+rVV10 force constants in VASP, 4 runs (99 to 102 atoms): 607 to 1,785 s each on 16 vCPUs (AMD EPYC, Intel Xeon).", "r²SCAN+rVV10 elastic constants in VASP, 6 runs (99 to 102 atoms): 600 to 1,583 s each on 16 vCPUs (AMD EPYC, Intel Xeon).", "HSE06 levels in VASP, 4 runs (99 to 102 atoms): 147 to 277 s each on 16 vCPUs (AMD EPYC, Intel Xeon).", "r²SCAN optical spectrum in VASP, 4 runs (99 to 102 atoms): 580 to 742 s each on 16 vCPUs (AMD EPYC, Intel Xeon)."]}